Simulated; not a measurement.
{"material": "amorphous SiO₂/largely crystalline HfO₂ with an oxide layer of 50% Lu and 50% V", "family": "dipole layers between amorphous silica and largely crystalline hafnia", "design": {"dopant": "V", "codopant": "Lu", "share": 50}, "added_cations_1e14_per_cm2": {"Lu": 3.63, "V": 3.63}, "method": "Learned potentials made this structure. NEP89 quenched the two films, and PET-MAD relaxed them, and then, with every mass set to 25 u, melted the middle of the stack at 5000 K, held it at 3200 K for 4.5 ps, cooled it to 1400 K in 9 ps and then to 100 K, and relaxed it. r²SCAN at 500 eV (PAW, Γ point, dipole correction) then relaxed it for up to 12 steps, towards 0.12 eV/Å. Atoms tagged 0 stayed where the potentials put them, and those tagged 2 moved as one body. The undoped stacks' and crystalline oxides' values were calculated beforehand in the DFT code, with the same PAW files. A threshold shift is the vacuum step of a blank, which is the same stack with a layer of HfO₂, less this stack's.", "check_against_measurements": "This method missed its check: for six elements, differences between mean shifts were 0.32 V off, where 0.25 was allowed and predicting no change gives 0.44. That supports a large change's direction, and not its size. The other quantities are unchecked. No measured shift was compared for Lu. No measured shift was compared for V.", "limits": "There is no silicon channel, gate metal or fixed charge, and the layer was put at the interface by hand. The potentials have no explicit long-range electrostatics. PET-MAD's energies favour large dipoles more than r²SCAN's do, so it probably exaggerates differences between layers. The slab's free faces can set its gap. The melt's height is fixed by an assumed volume for each oxide, which the added thickness mostly repeats.", "note": "This is one small glass. Its step scatters from glass to glass by 0.6 to 1.2 V, depending on the layer, so only the mean of many is a prediction. A state's shares are as the DFT code divides it among the atoms, and another division would give other shares.", "zero_of_the_shifts": "The blank only adds HfO₂ to HfO₂, which should shift nothing, yet its vacuum step lies 0.26 ± 0.05 V from that of the stack with no layer, for an unknown cause. So the zero of these shifts is unsure by about that much, and those from the blank were mostly more negative than the measured ones. This layer's mean shift is negative from the blank and positive from the stack with no layer, so the calculation doesn't show which way it moves a threshold.", "threshold_shift_of_all_cells_V": {"mean": -0.132, "standard_error": 0.076, "cells": 128, "mean_from_the_stack_with_no_layer": 0.132}, "r2SCAN": {"vacuum_step_hafnia_less_silica_eV": -2.795, "slab_gap_eV": 1.901, "highest_filled_state_shares": {"O": 0.94, "Si": 0.03, "Hf": 0.0, "Lu": 0.03, "V": 0.0}, "lowest_empty_state_shares": {"O": 0.23, "Si": 0.0, "Hf": 0.02, "Lu": 0.0, "V": 0.74}, "threshold_shift_V": 1.506, "largest_force_left_eV_per_angstrom": 0.085, "dopants": {"Lu": {"effective_coordination_number": 4.86, "oxygen_bond_angstrom": 2.171, "share_of_its_oxygens_on_Si": 0.58, "share_of_its_oxygens_on_Hf": 0.37}, "V": {"effective_coordination_number": 3.78, "oxygen_bond_angstrom": 1.721, "share_of_its_oxygens_on_Si": 0.13, "share_of_its_oxygens_on_Hf": 0.6}}, "Si_O_Si_bridges": 41, "oxygens_on_one_Si": 14, "O_O_bonds": 0}, "structure_from_the_learned_potentials": {"cell_angstrom": [10.5, 10.5, 29.0], "elements": "O O O Si O Si Si Si Si O O O Si O O Si O O Si O Si O O Si O Si O Si O Si O O O O O Si O O Si O Si O O O O O O Si O O O O O O O Si O Si Si Si Si O Si O O O O O Si O O O O Hf O Hf Hf O O O O O O O O O Hf Hf O O O Hf O Hf O O O O Hf O Hf O O O Hf O Hf Hf O O O O Hf Hf Hf O Hf Hf O Hf O O O Hf Hf Hf O O O Hf O Hf O O O O O O O O Hf O O O O O O O Lu O Lu O O O V Lu O V O O O V Lu O V O O O", "tags": "101001111001011111000011000010001111110101010010000100011110101101010100221221221222211121211122222122112111212212211112111122121221112121111222111111111111111111111111", "positions_angstrom": [[3.052, 5.199, 9.901], [8.64, 5.703, 7.328], [2.005, 9.734, 8.904], [5.654, 4.928, 6.518], [6.681, 10.021, 8.627], [6.016, 0.95, 8.911], [10.262, 3.331, 11.011], [1.823, 7.297, 11.95], [1.713, 4.871, 9.075], [6.353, 4.644, 7.964], [8.553, 8.902, 7.209], [2.49, 0.536, 12.1], [1.719, 0.686, 8.309], [8.877, 0.664, 11.769], [8.19, 6.27, 11.713], [7.926, 10.332, 12.754], [4.743, 0.817, 9.829], [8.377, 10.412, 14.304], [2.967, 1.622, 5.739], [2.766, 3.223, 5.428], [8.082, 9.222, 8.707], [2.188, 3.916, 7.797], [7.907, 7.944, 9.686], [2.105, 1.854, 11.243], [8.873, 7.211, 5.18], [7.969, 4.474, 8.174], [9.904, 9.843, 5.168], [2.728, 4.519, 6.382], [9.037, 3.856, 11.946], [0.227, 0.651, 5.709], [0.451, 7.987, 6.55], [4.494, 1.259, 5.246], [6.281, 4.346, 11.606], [9.119, 10.266, 9.378], [8.212, 4.606, 9.722], [2.6, 8.29, 9.209], [1.729, 1.606, 9.667], [5.876, 7.217, 11.285], [8.563, 2.838, 5.786], [4.529, 9.624, 17.912], [8.208, 5.837, 5.757], [7.207, 1.642, 9.839], [2.876, 1.287, 7.334], [4.589, 9.328, 12.371], [8.455, 3.114, 7.4], [5.592, 3.574, 5.652], [0.845, 2.594, 11.972], [9.53, 8.482, 5.996], [0.432, 0.506, 7.325], [6.58, 5.996, 5.709], [1.726, 0.815, 5.047], [1.615, 7.628, 10.369], [4.114, 5.325, 6.643], [0.811, 6.047, 8.336], [7.326, 1.817, 5.371], [7.451, 7.596, 11.205], [3.473, 6.924, 12.071], [4.332, 10.365, 16.451], [4.51, 8.069, 11.43], [1.43, 6.865, 7.084], [8.693, 1.084, 10.204], [1.761, 5.754, 5.933], [7.802, 4.73, 11.3], [0.591, 4.351, 10.109], [8.563, 4.352, 5.101], [1.402, 8.464, 12.913], [5.712, 1.647, 7.485], [4.05, 8.368, 9.903], [5.797, 2.002, 5.914], [7.715, 8.852, 12.192], [2.737, 7.598, 7.714], [9.898, 2.016, 5.405], [8.251, 3.053, 22.139], [9.725, 10.052, 23.524], [4.379, 8.342, 20.082], [9.727, 3.052, 23.524], [1.888, 8.302, 22.421], [6.938, 8.277, 20.265], [0.521, 4.8, 23.892], [3.001, 6.552, 22.136], [5.741, 0.083, 15.717], [5.722, 6.554, 21.942], [8.58, 1.304, 23.952], [3.328, 4.802, 23.95], [8.249, 6.556, 22.14], [1.972, 6.444, 15.032], [8.062, 4.936, 18.419], [2.666, 4.818, 18.22], [0.52, 8.303, 23.895], [9.358, 6.541, 18.314], [5.72, 10.053, 21.943], [5.569, 9.955, 19.781], [6.98, 3.005, 18.322], [0.263, 6.582, 19.778], [0.474, 3.052, 21.936], [5.769, 1.302, 23.899], [3.003, 3.053, 22.136], [8.58, 8.305, 23.953], [4.474, 3.051, 23.526], [0.253, 10.005, 15.413], [7.138, 1.304, 22.428], [3.327, 1.303, 23.949], [1.491, 3.011, 18.282], [3.272, 9.53, 15.6], [7.139, 4.804, 22.426], [1.589, 8.275, 20.245], [5.575, 6.694, 19.835], [0.386, 10.085, 19.755], [0.472, 10.051, 21.937], [6.87, 6.658, 18.292], [0.472, 6.553, 21.937], [8.581, 4.805, 23.952], [8.245, 8.278, 18.467], [7.136, 8.304, 22.429], [1.89, 4.801, 22.421], [1.609, 1.37, 20.348], [5.658, 2.905, 19.86], [2.865, 1.519, 18.628], [9.65, 1.404, 19.762], [4.472, 10.052, 23.527], [4.083, 6.206, 18.596], [8.557, 8.488, 16.333], [9.462, 4.65, 19.905], [8.134, 1.264, 18.459], [1.889, 1.303, 22.42], [9.725, 6.553, 23.524], [9.634, 8.426, 19.929], [5.769, 4.802, 23.896], [1.599, 4.831, 20.216], [4.472, 6.551, 23.526], [5.724, 3.052, 21.942], [6.874, 1.416, 14.872], [1.515, 6.516, 18.189], [7.079, 10.041, 18.43], [3.327, 8.302, 23.948], [6.606, 4.814, 20.177], [0.52, 1.304, 23.892], [6.928, 1.275, 20.28], [3.478, 2.734, 11.437], [8.207, 1.012, 16.447], [0.272, 3.112, 19.872], [3.0, 10.053, 22.137], [8.249, 10.054, 22.14], [5.768, 8.302, 23.901], [9.384, 3.323, 17.478], [8.2, 5.209, 16.29], [3.948, 3.465, 19.059], [2.496, 1.832, 14.614], [2.92, 8.219, 18.496], [3.795, 1.38, 16.856], [1.987, 10.073, 14.037], [5.174, 2.627, 14.666], [3.116, 4.075, 16.375], [4.433, 1.142, 19.852], [1.559, 5.222, 14.13], [4.672, 0.856, 11.845], [9.607, 10.092, 17.961], [9.191, 3.956, 15.847], [8.229, 3.014, 14.842], [9.7, 2.271, 9.929], [3.104, 4.313, 13.755], [9.242, 9.99, 16.073], [4.188, 4.723, 11.562], [1.876, 10.205, 18.418], [3.532, 3.027, 15.039], [1.177, 5.872, 12.533], [0.197, 4.41, 14.978], [6.587, 0.797, 12.92]]}, "structure_after_r2SCAN": {"cell_angstrom": [10.5, 10.5, 29.0], "elements": "O O O Si O Si Si Si Si O O O Si O O Si O O Si O Si O O Si O Si O Si O Si O O O O O Si O O Si O Si O O O O O O Si O O O O O O O Si O Si Si Si Si O Si O O O O O Si O O O O Hf O Hf Hf O O O O O O O O O Hf Hf O O O Hf O Hf O O O O Hf O Hf O O O Hf O Hf Hf O O O O Hf Hf Hf O Hf Hf O Hf O O O Hf Hf Hf O O O Hf O Hf O O O O O O O O Hf O O O O O O O Lu O Lu O O O V Lu O V O O O V Lu O V O O O", "tags": "101001111001011111000011000010001111110101010010000100011110101101010100221221221222211121211122222122112111212212211112111122121221112121111222111111111111111111111111", "positions_angstrom": [[3.078, 5.292, 9.85], [8.64, 5.703, 7.328], [2.026, 9.747, 8.905], [5.654, 4.928, 6.518], [6.681, 10.021, 8.627], [6.031, 0.956, 8.897], [10.295, 3.342, 10.991], [1.854, 7.387, 11.922], [1.736, 4.892, 9.06], [6.353, 4.644, 7.964], [8.553, 8.902, 7.209], [2.584, 0.607, 12.054], [1.719, 0.686, 8.309], [8.977, 0.671, 11.701], [8.201, 6.271, 11.742], [8.025, 10.35, 12.681], [4.755, 0.837, 9.817], [8.509, 10.481, 14.224], [2.967, 1.622, 5.739], [2.766, 3.223, 5.428], [8.082, 9.222, 8.707], [2.188, 3.916, 7.797], [7.932, 7.948, 9.693], [2.141, 1.908, 11.199], [8.873, 7.211, 5.18], [7.969, 4.474, 8.174], [9.904, 9.843, 5.168], [2.728, 4.519, 6.382], [9.074, 3.861, 11.936], [0.227, 0.651, 5.709], [0.451, 7.987, 6.55], [4.494, 1.259, 5.246], [6.322, 4.335, 11.607], [9.131, 10.282, 9.332], [8.233, 4.63, 9.719], [2.624, 8.306, 9.187], [1.726, 1.623, 9.653], [5.9, 7.264, 11.288], [8.563, 2.838, 5.786], [4.67, 9.76, 17.794], [8.208, 5.837, 5.757], [7.221, 1.643, 9.839], [2.876, 1.287, 7.334], [4.658, 9.436, 12.314], [8.455, 3.114, 7.4], [5.592, 3.574, 5.652], [0.863, 2.585, 11.958], [9.53, 8.482, 5.996], [0.432, 0.506, 7.325], [6.58, 5.996, 5.709], [1.726, 0.815, 5.047], [1.628, 7.674, 10.35], [4.114, 5.325, 6.643], [0.811, 6.047, 8.336], [7.326, 1.817, 5.371], [7.487, 7.598, 11.208], [3.498, 7.034, 12.063], [4.483, 10.492, 16.33], [4.551, 8.154, 11.403], [1.43, 6.865, 7.084], [8.733, 1.111, 10.144], [1.761, 5.754, 5.933], [7.84, 4.733, 11.295], [0.657, 4.376, 10.144], [8.563, 4.352, 5.101], [1.42, 8.554, 12.884], [5.712, 1.647, 7.485], [4.08, 8.397, 9.875], [5.797, 2.002, 5.914], [7.78, 8.854, 12.193], [2.737, 7.598, 7.714], [9.898, 2.016, 5.405], [8.381, 3.189, 21.991], [9.855, 10.188, 23.375], [4.523, 8.47, 19.948], [9.857, 3.188, 23.375], [2.018, 8.438, 22.272], [7.079, 8.413, 20.128], [0.651, 4.936, 23.743], [3.131, 6.688, 21.988], [5.904, 0.195, 15.623], [5.852, 6.69, 21.794], [8.71, 1.44, 23.804], [3.459, 4.938, 23.802], [8.379, 6.692, 21.992], [2.11, 6.554, 14.966], [8.194, 5.074, 18.279], [2.813, 4.95, 18.066], [0.65, 8.439, 23.746], [9.489, 6.673, 18.187], [5.851, 10.189, 21.794], [5.704, 10.087, 19.635], [7.097, 3.133, 18.175], [0.403, 6.714, 19.628], [0.604, 3.188, 21.787], [5.899, 1.438, 23.751], [3.133, 3.189, 21.987], [8.71, 8.441, 23.804], [4.605, 3.187, 23.378], [0.392, 10.13, 15.338], [7.268, 1.44, 22.279], [3.458, 1.439, 23.801], [1.628, 3.148, 18.128], [3.419, 9.639, 15.506], [7.27, 4.939, 22.278], [1.733, 8.407, 20.1], [5.717, 6.827, 19.685], [0.514, 10.227, 19.599], [0.602, 10.187, 21.788], [7.002, 6.805, 18.149], [0.602, 6.689, 21.789], [8.711, 4.941, 23.803], [8.388, 8.412, 18.334], [7.266, 8.44, 22.281], [2.02, 4.937, 22.272], [1.752, 1.515, 20.2], [5.791, 3.038, 19.71], [3.003, 1.663, 18.482], [9.789, 1.557, 19.626], [4.602, 10.188, 23.378], [4.224, 6.331, 18.463], [8.706, 8.601, 16.228], [9.604, 4.789, 19.771], [8.272, 1.392, 18.324], [2.019, 1.439, 22.272], [9.855, 6.689, 23.375], [9.783, 8.556, 19.798], [5.9, 4.938, 23.748], [1.748, 4.961, 20.075], [4.603, 6.687, 23.378], [5.854, 3.188, 21.794], [7.01, 1.525, 14.744], [1.648, 6.639, 18.045], [7.209, 10.173, 18.29], [3.457, 8.438, 23.8], [6.746, 4.948, 20.039], [0.65, 1.439, 23.743], [7.066, 1.413, 20.14], [3.496, 2.82, 11.374], [8.362, 1.148, 16.32], [0.413, 3.256, 19.717], [3.13, 10.189, 21.988], [8.379, 10.19, 21.991], [5.898, 8.438, 23.753], [9.506, 3.474, 17.363], [8.297, 5.355, 16.173], [4.077, 3.592, 18.923], [2.575, 1.947, 14.539], [3.061, 8.345, 18.348], [3.942, 1.508, 16.722], [2.108, 10.171, 13.947], [5.269, 2.676, 14.492], [3.279, 4.192, 16.247], [4.58, 1.279, 19.699], [1.667, 5.331, 14.075], [4.757, 0.992, 11.815], [9.726, 10.231, 17.858], [9.288, 4.094, 15.728], [8.314, 3.148, 14.738], [9.717, 2.32, 9.881], [3.208, 4.422, 13.654], [9.358, 10.111, 15.934], [4.227, 4.812, 11.498], [2.008, 10.343, 18.281], [3.65, 3.126, 14.91], [1.212, 5.964, 12.509], [0.314, 4.518, 14.922], [6.701, 0.824, 12.848]]}, "run_times": ["melt and quench of 2 cells with the learned potential PET-MAD, 64 runs (168 atoms): 2,407 to 5,410 s each on 4 vCPUs (AMD EPYC, Intel Xeon).", "r²SCAN relaxation, 128 runs (168 atoms): 108 to 1,601 s each on 16 vCPUs (AMD EPYC, Intel Xeon).", "HSE06 single point, 4 runs (168 atoms): 664 to 1,218 s each on 16 vCPUs (AMD EPYC, Intel Xeon)."]}